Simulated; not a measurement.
{"subject": "A step of wet etching: the Ge–Si bond of Ge(OSiH₃)₂(SiH₃)–SiH₃, attacked in water by OH⁻, with 3 further water molecules", "context": "The cluster is a free molecule that stands for one site of SiGe under its native oxide, with no lattice to hold it. The etchant is met in TMAH, KOH and ammonia baths. Clusters and etchants are crossed systematically, so this needn't be a workable etch, and one step's rate isn't a film's etch rate.", "cluster_smiles": "[SiH3][O][Ge:1]([SiH3])([O][SiH3])[SiH3:2]", "etchant_smiles": "[OH-:3]", "numbered_atoms": "1 is the centre, 2 leaves it, and 3 or an atom like it attacks. Protons on N, O, S and halogens are free to move, so the names are of the starting forms.", "total_charge": -1, "method": {"search": "A learned potential (OrbMol-v2), with a correction for the solvent that we fitted to DFT, searched at random for the complexes, intermediates and saddles, with protons passing directly or by way of the other molecules. It kept only paths on which the named etchant breaks the named bond, though a water may bind the centre too, and which leave the cluster's other bonds whole. So an attack by another of the molecules, on another bond or on a capping group may be faster. Most of that search ran on a quicker network that we taught to copy the potential, which then refined the lowest. All structures are closed shells, so no path by way of radicals, or of the solid's own electrons and holes, was searched.", "structures_and_vibrations": "B3LYP-D4 in PySCF, in a C-PCM continuum of water with SMD's radii (but at least 2 Å for metals), then converged the lowest candidates, followed each saddle downhill to both its ends by relaxations in short steps, and gave the vibrations, by differences of its forces. Its basis is def2-SVP on H to F, and def2-TZVP on heavier atoms without the main groups' f functions, with diffuse functions on N, chalcogens and halogens. Every structure, vibration and energy here is from DFT or beyond. ", "energies": "Final energies are single points by PySCF, in the def2-TZVPD basis with density fitting, in SMD's continuum of water at 25 °C, with SMD18's radii for Br and I and at least 2 Å for each metal. Elements past Kr have def2's scalar-relativistic core potentials, and there is no other relativity, no spin–orbit coupling and no counterpoise correction. The second continuum is C-PCM, with 1.2 times the van der Waals radii (1.32 Å for H, and at least 2.4 Å for metals) and no surface tensions. The values in a vacuum are on the same structures. There most ions with two or more negative charges don't bind their last electrons, which only the basis holds in. CCSD(T) is a composite estimate of its basis limit in a vacuum, with ωB97M-V's solvation energy added: Hartree–Fock in quadruple zeta, MP2's correlation extrapolated from triple and quadruple zeta (both by PySCF), and Psi4's DLPNO-CCSD(T) less its local MP2 in triple zeta, with its normal cut-offs, but for a tight one on pairs and looser ones on triples. The bases are jun-cc-pV(n+d)Z for H, B to F and Al to Cl, cc-pwCVnZ for the d block, and aug-cc-pwCVnZ less its highest diffuse shell for the heavier p block, with core potentials from Cu on. The d block's outer cores and the heavier p block's d shells are correlated, and other cores are frozen. On 14 small reactions of ours, the local approximation was 0.014 eV (0.6% of their mean size) from canonical CCSD(T) on average, and at most 0.04 eV (3%), and bound every complex a little too weakly.", "charges_and_bond_orders": "Charges, Wiberg's bond orders (both in intrinsic atomic orbitals) and frontier levels are ωB97M-V's in SMD. Atoms are numbered by their lines in that point's own structure, and angles are in degrees.", "free_energies": "A free energy adds to each method's energy the zero-point and thermal terms of a rigid rotor and harmonic oscillator, with Grimme's free-rotor entropy for soft modes, at 1 mol/L. Each state is the lowest arrangement that was found for it, with no symmetry number or entropy of conformers, so values are for one bond. Changes of conformer and of hydrogen bonds, the moves of protons away from an intermediate's centre or within the reactants' and products' complexes, and a metal's uptake of water are all taken to be fast.", "barriers_and_rates": "The barrier is the largest rise in free energy along the path, from the separate reactants, their complex, or any intermediate that is reached before that rise's top. B3LYP-D4, with estimated thermal terms, judges which minima off the path are so reached. But where such a minimum seemed deep enough to raise the barrier, and its way in lay within about 30 kJ/mol of that top, ωB97M-V at 25 °C settles it for all methods. Every method's barrier is along the path that is lowest by ωB97M-V, which needn't be its own lowest. Rates are Eyring's, with no tunnelling or recrossing. The continuum is that of pure water at 25 °C at every temperature, which is a rough stand-in for a hot or concentrated bath, and its own entropy is counted in the energy. Bringing molecules together costs a gas's entropy here, so a barrier from the separate reactants probably grows too fast with temperature, by roughly 15 kJ/mol in 100 K, and these rates give no reliable activation energy."}, "known_errors": "These calculations missed their check against measurements, in every method. On 31 measured rates of molecules in water, ωB97M-V's barriers are 13 kJ/mol (17%) off on average, which is over a hundredfold in rate. It orders 49 of 53 clearly different pairs of molecules' rates rightly, but its differences are about as far off as the measured ones are large. Against 19 etch rates of Si, Ge and their compounds, each taken as one site's barrier, it's 27 kJ/mol (30%) off, and orders only 16 of 21 clear pairs rightly, so it doesn't predict selectivities. Its 22 activation energies are 30 kJ/mol (51%) too low on average. No molecule tested an oxidation, fluoride's attack on Si, or any bond of Si or Ge but Si–O, and nothing tested HfO₂, ZrO₂, a low-k film or any III–V compound but AlN. For bonds of Ge, ωB97M-V rightly makes SiGe slower than Si in TMAH, but with a barrier 40 kJ/mol (46%) too high. That of Ge in H₂O₂ is 57 (83%) too high, which wrongly makes it slower than Si there, though it really etches far faster. Water's own path also runs in such a bath, so a barrier above water's doesn't mean that this etchant slows the step. In our own tests, three new searches in place of the one, with an earlier and less thorough way of following them up, moved 102 barriers by 4 kJ/mol (6%) on average, 13 of them by over 10, and by at most 26. Converging and vibrating the structures again in a triple-zeta basis on every atom moved 21 smaller cases' barriers by 1.2 kJ/mol (1.4%) on average, and by at most 4. The forces leave out the grid's response. Adding it, on a finer grid, moved 34 structures' free energies by 0.3 kJ/mol on average (0.4% of a typical barrier), and by at most 3.", "separate_reactants": {"about": "The zero of every level is the cluster alone at 1 mol/L, and the etchant together with its waters at 1 mol/L, each in the continuum.", "cluster": {"centre": "Ge3", "centre's_charge": 0.85, "centre's_neighbours": [{"atoms": "Ge3–Si5", "group": "SiH₃, which leaves", "length_ang": 2.408, "bond_order": 0.93, "charge": 0.42}, {"atoms": "Ge3–O2", "group": "O(Si)", "length_ang": 1.819, "bond_order": 0.71, "charge": -0.98, "hydrogen_bonds_accepted": 0, "angle_from_the_leaving_atom": 110}, {"atoms": "Ge3–Si4", "group": "SiH₃", "length_ang": 2.4, "bond_order": 0.94, "charge": 0.45, "angle_from_the_leaving_atom": 126}, {"atoms": "Ge3–O6", "group": "O(Si)", "length_ang": 1.822, "bond_order": 0.7, "charge": -0.98, "hydrogen_bonds_accepted": 0, "angle_from_the_leaving_atom": 106}], "highest_filled_eV": -9.34, "lowest_empty_eV": 0.742}, "etchant_with_its_waters": {"molecules": "OH⁻ + 3 H₂O", "highest_filled_eV": -9.85}}, "mechanism": "associative: the centre takes a new group, and the bond breaks afterwards", "lowest_path_found": [{"point": "the reactants' complex", "molecules": "GeSi₄H₁₂O₂ + OH⁻ + 3 H₂O", "free_energy_at_25_C_kJ_per_mol": {"ωB97M-V": 27.1, "PBE0-D3(BJ)": 32.1, "r²SCAN-D4": 26.5, "LC-ωPBE-D3(BJ)": 32.2, "ωB97M-V in C-PCM": 26.9}, "energy_without_thermal_terms_by_ωB97M-V_kJ_per_mol": -39.3, "centre": "Ge3", "centre's_charge": 0.82, "centre's_neighbours": [{"atoms": "Ge3–Si7", "group": "SiH₃, which leaves", "length_ang": 2.396, "bond_order": 0.94, "charge": 0.44}, {"atoms": "Ge3–O2", "group": "O(Si)", "length_ang": 1.852, "bond_order": 0.65, "charge": -1.0, "hydrogen_bonds_accepted": 0, "angle_from_the_leaving_atom": 101}, {"atoms": "Ge3–Si4", "group": "SiH₃", "length_ang": 2.396, "bond_order": 0.94, "charge": 0.44, "angle_from_the_leaving_atom": 127}, {"atoms": "Ge3–O5", "group": "O(Si)", "length_ang": 1.831, "bond_order": 0.69, "charge": -0.95, "hydrogen_bonds_accepted": 1, "angle_from_the_leaving_atom": 111}], "imaginary_modes_counted_as_real_per_cm": ["8i"]}, {"point": "saddle 1", "what": "Between the two ends of its descents, Ge3–O11 forms and H29 moves from O11 to O9.", "unstable_mode_per_cm": "286i", "that_mode_mostly_changes": ["O9–H29", "O11–H29"], "free_energy_at_25_C_kJ_per_mol": {"ωB97M-V": 29.4, "PBE0-D3(BJ)": 33.9, "r²SCAN-D4": 24.6, "LC-ωPBE-D3(BJ)": 35.3, "ωB97M-V in C-PCM": 28.2}, "energy_without_thermal_terms_by_ωB97M-V_kJ_per_mol": -37.1, "centre": "Ge3", "centre's_charge": 0.83, "centre's_neighbours": [{"atoms": "Ge3–Si7", "group": "SiH₃, which leaves", "length_ang": 2.396, "bond_order": 0.93, "charge": 0.43}, {"atoms": "Ge3–O2", "group": "O(Si)", "length_ang": 1.834, "bond_order": 0.67, "charge": -0.95, "hydrogen_bonds_accepted": 1, "angle_from_the_leaving_atom": 114}, {"atoms": "Ge3–Si4", "group": "SiH₃", "length_ang": 2.389, "bond_order": 0.94, "charge": 0.44, "angle_from_the_leaving_atom": 126}, {"atoms": "Ge3–O5", "group": "O(Si)", "length_ang": 1.882, "bond_order": 0.6, "charge": -1.01, "hydrogen_bonds_accepted": 0, "angle_from_the_leaving_atom": 102}, {"atoms": "Ge3–O11", "group": "OH₂", "length_ang": 2.426, "bond_order": 0.19, "charge": -0.83, "hydrogen_bonds_accepted": 0, "angle_from_the_leaving_atom": 80}], "other_changing_bonds": [{"atoms": "O9–H29", "length_ang": 1.319, "bond_order": 0.35}, {"atoms": "O11–H29", "length_ang": 1.127, "bond_order": 0.52}]}, {"point": "intermediate 1", "what": "an adduct", "molecules": "GeSi₄H₁₃O₃⁻ + 3 H₂O", "free_energy_at_25_C_kJ_per_mol": {"ωB97M-V": -5.2, "PBE0-D3(BJ)": 2.3, "r²SCAN-D4": -7.2, "LC-ωPBE-D3(BJ)": 4.0, "ωB97M-V in C-PCM": -8.8}, "energy_without_thermal_terms_by_ωB97M-V_kJ_per_mol": -83.1, "centre": "Ge3", "centre's_charge": 0.84, "centre's_neighbours": [{"atoms": "Ge3–Si7", "group": "SiH₃, which leaves", "length_ang": 2.393, "bond_order": 0.93, "charge": 0.41}, {"atoms": "Ge3–O2", "group": "O(Si)", "length_ang": 1.943, "bond_order": 0.52, "charge": -1.03, "hydrogen_bonds_accepted": 0, "angle_from_the_leaving_atom": 93}, {"atoms": "Ge3–Si4", "group": "SiH₃", "length_ang": 2.393, "bond_order": 0.94, "charge": 0.42, "angle_from_the_leaving_atom": 130}, {"atoms": "Ge3–O5", "group": "O(Si)", "length_ang": 2.217, "bond_order": 0.3, "charge": -1.01, "hydrogen_bonds_accepted": 2, "angle_from_the_leaving_atom": 91}, {"atoms": "Ge3–O11", "group": "OH", "length_ang": 1.841, "bond_order": 0.7, "charge": -0.83, "hydrogen_bonds_accepted": 1, "angle_from_the_leaving_atom": 113}]}, {"point": "held point 1", "what": "No lower saddle was found for this part, in which Ge3–Si7 breaks. In its place this is the structure relaxed with Ge3–Si7 held apart, from which DFT falls to the bonded side when it's let go.", "force_left_on_that_bond_eV_per_ang": 0.05, "free_energy_at_25_C_kJ_per_mol": {"ωB97M-V": 68.9, "PBE0-D3(BJ)": 74.6, "r²SCAN-D4": 72.0, "LC-ωPBE-D3(BJ)": 85.3, "ωB97M-V in C-PCM": 63.0}, "energy_without_thermal_terms_by_ωB97M-V_kJ_per_mol": 3.4, "centre": "Ge3", "centre's_charge": 1.3, "centre's_neighbours": [{"atoms": "Ge3–Si7", "group": "SiH₃, which leaves", "length_ang": 3.908, "bond_order": 0.04, "charge": -0.29}, {"atoms": "Ge3–O2", "group": "O(Si)", "length_ang": 1.798, "bond_order": 0.72, "charge": -0.95, "hydrogen_bonds_accepted": 1, "angle_from_the_leaving_atom": 158}, {"atoms": "Ge3–Si4", "group": "SiH₃", "length_ang": 2.387, "bond_order": 0.91, "charge": 0.43, "angle_from_the_leaving_atom": 73}, {"atoms": "Ge3–O5", "group": "O(Si)", "length_ang": 1.797, "bond_order": 0.71, "charge": -0.97, "hydrogen_bonds_accepted": 0, "angle_from_the_leaving_atom": 94}, {"atoms": "Ge3–O11", "group": "OH", "length_ang": 1.799, "bond_order": 0.74, "charge": -0.86, "hydrogen_bonds_accepted": 1, "angle_from_the_leaving_atom": 58}]}, {"point": "intermediate 2", "what": "an intermediate with the bond broken and a new group on the centre", "molecules": "GeSi₃H₁₀O₃ + SiH₃⁻ + 3 H₂O", "free_energy_at_25_C_kJ_per_mol": {"ωB97M-V": 66.7, "PBE0-D3(BJ)": 72.1, "r²SCAN-D4": 69.3, "LC-ωPBE-D3(BJ)": 84.2, "ωB97M-V in C-PCM": 62.7}, "energy_without_thermal_terms_by_ωB97M-V_kJ_per_mol": -1.5, "centre": "Ge3", "centre's_charge": 1.3, "centre's_neighbours": [{"atoms": "Ge3–Si7", "group": "SiH₃, which leaves", "length_ang": 3.988, "bond_order": 0, "charge": -0.27}, {"atoms": "Ge3–O2", "group": "O(Si)", "length_ang": 1.792, "bond_order": 0.73, "charge": -0.97, "hydrogen_bonds_accepted": 0, "angle_from_the_leaving_atom": 152}, {"atoms": "Ge3–Si4", "group": "SiH₃", "length_ang": 2.384, "bond_order": 0.91, "charge": 0.45, "angle_from_the_leaving_atom": 70}, {"atoms": "Ge3–O5", "group": "O(Si)", "length_ang": 1.812, "bond_order": 0.68, "charge": -0.96, "hydrogen_bonds_accepted": 1, "angle_from_the_leaving_atom": 101}, {"atoms": "Ge3–O8", "group": "OH", "length_ang": 1.791, "bond_order": 0.77, "charge": -0.85, "hydrogen_bonds_accepted": 1, "angle_from_the_leaving_atom": 55}]}, {"point": "saddle 2", "what": "Between the two ends of its descents, H25 moves from O9 to Si7.", "unstable_mode_per_cm": "1092i", "that_mode_mostly_changes": ["O9–H25", "Si7–H25"], "free_energy_at_25_C_kJ_per_mol": {"ωB97M-V": 68.8, "PBE0-D3(BJ)": 70.1, "r²SCAN-D4": 58.3, "LC-ωPBE-D3(BJ)": 81.5, "ωB97M-V in C-PCM": 65.3}, "energy_without_thermal_terms_by_ωB97M-V_kJ_per_mol": 16.9, "centre": "Ge3", "centre's_charge": 1.29, "centre's_neighbours": [{"atoms": "Ge3–Si7", "group": "SiH₃, which leaves", "length_ang": 4.077, "bond_order": 0, "charge": -0.05}, {"atoms": "Ge3–O2", "group": "O(Si)", "length_ang": 1.817, "bond_order": 0.68, "charge": -0.96, "hydrogen_bonds_accepted": 1, "angle_from_the_leaving_atom": 135}, {"atoms": "Ge3–Si4", "group": "SiH₃", "length_ang": 2.391, "bond_order": 0.91, "charge": 0.41, "angle_from_the_leaving_atom": 73}, {"atoms": "Ge3–O5", "group": "O(Si)", "length_ang": 1.803, "bond_order": 0.7, "charge": -0.98, "hydrogen_bonds_accepted": 0, "angle_from_the_leaving_atom": 118}, {"atoms": "Ge3–O9", "group": "OH", "length_ang": 1.765, "bond_order": 0.85, "charge": -0.88, "hydrogen_bonds_accepted": 2, "angle_from_the_leaving_atom": 45}], "other_changing_bonds": [{"atoms": "Si7–H25", "length_ang": 1.886, "bond_order": 0.5}, {"atoms": "O9–H25", "length_ang": 1.197, "bond_order": 0.43}]}, {"point": "the products' complex", "molecules": "GeSi₃H₉O₃⁻ + SiH₄ + 3 H₂O", "free_energy_at_25_C_kJ_per_mol": {"ωB97M-V": -26.2, "PBE0-D3(BJ)": -9.3, "r²SCAN-D4": -24.7, "LC-ωPBE-D3(BJ)": -17.6, "ωB97M-V in C-PCM": -23.9}, "energy_without_thermal_terms_by_ωB97M-V_kJ_per_mol": -87.2, "centre": "Ge3", "centre's_charge": 1.27, "centre's_neighbours": [{"atoms": "Ge3–Si7", "group": "SiH₄, which leaves", "length_ang": 4.127, "bond_order": 0, "charge": 0.57}, {"atoms": "Ge3–O2", "group": "O(Si)", "length_ang": 1.841, "bond_order": 0.62, "charge": -0.97, "hydrogen_bonds_accepted": 1}, {"atoms": "Ge3–Si4", "group": "SiH₃", "length_ang": 2.393, "bond_order": 0.9, "charge": 0.4}, {"atoms": "Ge3–O5", "group": "O(Si)", "length_ang": 1.822, "bond_order": 0.67, "charge": -0.99, "hydrogen_bonds_accepted": 0}, {"atoms": "Ge3–O9", "group": "O", "length_ang": 1.722, "bond_order": 1.03, "charge": -1.0, "hydrogen_bonds_accepted": 2}]}], "barrier": {"at_25_C_kJ_per_mol": {"ωB97M-V": 74.1, "PBE0-D3(BJ)": 74.6, "r²SCAN-D4": 79.2, "LC-ωPBE-D3(BJ)": 85.3, "ωB97M-V in C-PCM": 74.1}, "range_over_the_methods_kJ_per_mol": 11.2, "that_range_as_percent_of_ωB97M-V's_barrier": 15, "by_ωB97M-V_it_runs": "from intermediate 1 to held point 1", "its_parts_by_ωB97M-V_kJ_per_mol": {"energy_in_a_vacuum": 92.2, "the_continuum": -5.7, "zero_point_energy": -8.8, "thermal_enthalpy": 1.2, "minus_T_times_entropy": -4.8}, "the_same_rise_by_the_structures'_B3LYP-D4_kJ_per_mol": 83.4}, "rates": [{"celsius": 25, "barrier_by_ωB97M-V_kJ_per_mol": 74.1, "log10_of_the_rate_per_second_with_1_mol_per_L_of_etchant": {"ωB97M-V": -0.2, "PBE0-D3(BJ)": -0.3, "r²SCAN-D4": -1.1, "LC-ωPBE-D3(BJ)": -2.2, "ωB97M-V in C-PCM": -0.2}, "log10_of_the_dilute_rate_constant_from_the_separate_reactants_by_ωB97M-V_L_per_mol_s": 0.7}, {"celsius": 80, "barrier_by_ωB97M-V_kJ_per_mol": 79.4, "log10_of_the_rate_per_second_with_1_mol_per_L_of_etchant": {"ωB97M-V": 1.1, "PBE0-D3(BJ)": 0.3, "r²SCAN-D4": 0.7, "LC-ωPBE-D3(BJ)": -1.3, "ωB97M-V in C-PCM": 1.7}}], "another_path": {"mechanism": "associative: the centre takes a new group, and the bond breaks afterwards", "points": ["the reactants' complex", "saddle 1", "intermediate 1", {"point": "saddle 3", "what": "Between the two ends of its descents, Ge3–Si7 breaks and H25 moves from O9 to Si7.", "unstable_mode_per_cm": "966i", "that_mode_mostly_changes": ["O9–H25", "Si7–H25"], "free_energy_at_25_C_kJ_per_mol": {"ωB97M-V": 69.5, "PBE0-D3(BJ)": 70.8, "r²SCAN-D4": 61.2, "LC-ωPBE-D3(BJ)": 81.7, "ωB97M-V in C-PCM": 67.7}, "energy_without_thermal_terms_by_ωB97M-V_kJ_per_mol": 19.2, "centre": "Ge3", "centre's_charge": 1.3, "centre's_neighbours": [{"atoms": "Ge3–Si7", "group": "SiH₃, which leaves", "length_ang": 4.173, "bond_order": 0, "charge": -0.08}, {"atoms": "Ge3–O2", "group": "O(Si)", "length_ang": 1.814, "bond_order": 0.69, "charge": -0.96, "hydrogen_bonds_accepted": 1, "angle_from_the_leaving_atom": 141}, {"atoms": "Ge3–Si4", "group": "SiH₃", "length_ang": 2.386, "bond_order": 0.91, "charge": 0.44, "angle_from_the_leaving_atom": 105}, {"atoms": "Ge3–O5", "group": "O(Si)", "length_ang": 1.802, "bond_order": 0.71, "charge": -0.97, "hydrogen_bonds_accepted": 0, "angle_from_the_leaving_atom": 79}, {"atoms": "Ge3–O9", "group": "OH", "length_ang": 1.772, "bond_order": 0.81, "charge": -0.87, "hydrogen_bonds_accepted": 2, "angle_from_the_leaving_atom": 42}], "other_changing_bonds": [{"atoms": "Si7–H25", "length_ang": 1.907, "bond_order": 0.47}, {"atoms": "O9–H25", "length_ang": 1.174, "bond_order": 0.45}]}, "the products' complex"], "barrier_at_25_C_kJ_per_mol": {"ωB97M-V": 74.6, "PBE0-D3(BJ)": 70.8, "r²SCAN-D4": 68.4, "LC-ωPBE-D3(BJ)": 81.7, "ωB97M-V in C-PCM": 76.5}}, "net_reaction": {"about": "That bond's reaction with the neutral reagent, between separate molecules in the continuum with no explicit water, each at 1 mol/L but for water, which is pure. Against eight measured equilibria, ωB97M-V's net reactions are 28 kJ/mol (109%) too favourable for the four in which HF replaces a borate's OH, and 6 (47%) off on average for the rest.", "smiles": "O + [SiH3][O][Ge]([SiH3])([SiH3])[O][SiH3] >> [OH][Ge]([SiH3])([O][SiH3])[O][SiH3] + [SiH4]", "free_energy_at_25_C_kJ_per_mol": {"ωB97M-V": -41.9, "PBE0-D3(BJ)": -25.9, "r²SCAN-D4": -39.8, "LC-ωPBE-D3(BJ)": -32.3, "CCSD(T)": -37.1, "ωB97M-V in C-PCM": -44.2}, "energy_without_thermal_terms_by_ωB97M-V_kJ_per_mol": -24.3}, "starts_in_the_search": 7568, "doubts": ["Some of these results are doubtful; see the notes after them."], "series": ["Ge–SiH₃, with SiH₃ or OSiH₃ on the centre, in which what changes is the number of OSiH₃ groups on the centre", "Ge(OSiH₃)₂(SiH₃)–SiH₃ with each etchant"], "structures_ang": {"the separate cluster": ["Si -0.005 -1.655 -2.049", "O -0.300 -0.248 -1.256", "Ge 0.333 0.657 0.190", "Si 0.072 2.978 -0.361", "Si 2.351 -0.391 0.980", "O -0.933 0.296 1.449", "Si -2.214 -0.737 1.462", "H -1.198 -2.535 -1.968", "H 0.291 -1.371 -3.475", "H 1.157 -2.356 -1.442", "H 1.013 3.329 -1.453", "H 0.357 3.797 0.842", "H -1.330 3.180 -0.801", "H 2.025 -1.772 1.409", "H 2.853 0.398 2.132", "H 3.362 -0.408 -0.105", "H -2.766 -0.748 2.838", "H -3.272 -0.299 0.516", "H -1.796 -2.114 1.091"], "the reactants' complex": ["Si 3.627 -0.236 -1.094", "O 2.325 -1.195 -1.363", "Ge 0.578 -1.042 -0.767", "Si -0.725 -1.290 -2.762", "O 0.663 0.699 -0.207", "Si 0.213 2.121 -0.902", "Si 0.614 -2.535 1.107", "O 0.543 0.752 2.640", "O -2.047 -0.765 0.013", "O -3.015 2.674 1.804", "O -2.034 0.316 2.347", "H 4.815 -0.902 -1.684", "H 3.472 1.099 -1.731", "H 3.871 -0.027 0.358", "H -1.582 -0.091 -2.936", "H -1.569 -2.503 -2.644", "H 0.178 -1.425 -3.933", "H -1.246 2.355 -0.747", "H 0.533 2.116 -2.354", "H 0.957 3.211 -0.230", "H 1.873 -2.293 1.853", "H 0.647 -3.907 0.536", "H -0.556 -2.396 2.000", "H -0.447 0.563 2.608", "H -2.057 -0.361 0.961", "H -2.548 -0.130 -0.519", "H -2.684 2.850 0.911", "H -2.653 1.751 2.032", "H 0.779 0.786 1.694", "H -2.524 -0.191 3.009"], "saddle 1": ["Si -1.054 -2.130 -0.295", "O -0.689 -0.676 0.377", "Ge -0.648 1.062 -0.206", "Si 1.450 2.133 0.193", "O -1.650 1.695 1.257", "Si -2.706 0.880 2.201", "Si -2.124 1.523 -2.035", "O 1.052 -0.949 2.569", "O 2.651 -1.189 -1.455", "O 3.191 -1.767 1.015", "O 0.612 0.042 -2.010", "H -1.703 -2.953 0.758", "H -1.991 -1.984 -1.434", "H 0.162 -2.842 -0.758", "H 1.802 2.928 -1.010", "H 1.356 3.046 1.362", "H 2.505 1.126 0.443", "H -2.029 0.011 3.200", "H -3.530 1.870 2.945", "H -3.624 0.023 1.401", "H -2.647 0.264 -2.619", "H -1.372 2.270 -3.075", "H -3.266 2.355 -1.574", "H 0.363 -0.821 1.886", "H 2.645 -2.006 -1.973", "H 2.985 -1.538 0.039", "H 1.842 -1.225 2.045", "H 4.003 -1.280 1.222", "H 1.549 -0.531 -1.759", "H 0.862 0.664 -2.708"], "intermediate 1": ["Si 2.330 2.809 -0.092", "O 1.719 1.588 -0.976", "Ge 0.250 0.375 -0.599", "Si 1.649 -1.494 -1.122", "O -1.354 -1.038 -0.009", "Si -2.184 -1.950 -1.067", "Si -1.265 1.594 -1.993", "O -0.140 -2.504 1.983", "O 1.801 -0.548 2.762", "O -2.462 0.324 1.954", "O 0.218 0.929 1.156", "H 3.019 2.347 1.146", "H 1.302 3.808 0.319", "H 3.343 3.534 -0.911", "H 2.696 -1.605 -0.072", "H 0.917 -2.782 -1.213", "H 2.321 -1.242 -2.424", "H -1.706 -1.725 -2.465", "H -2.035 -3.407 -0.782", "H -3.643 -1.644 -1.047", "H -2.656 1.074 -1.960", "H -1.271 3.006 -1.525", "H -0.781 1.571 -3.398", "H -0.588 -1.981 1.273", "H 2.612 -0.737 2.265", "H 0.562 -1.905 2.313", "H -2.193 -0.248 1.180", "H -3.067 0.983 1.584", "H -0.672 0.812 1.550", "H 1.279 0.057 2.170"], "held point 1": ["Si 1.306 1.628 -2.718", "O 0.317 0.585 -1.897", "Ge 0.524 -0.284 -0.336", "Si -0.835 -2.235 -0.130", "O 2.286 -0.638 -0.348", "Si 3.473 -0.946 0.751", "Si 0.123 -1.009 3.484", "O -3.631 0.803 -0.537", "O -1.817 2.675 0.318", "O -2.296 -0.010 -2.852", "O 0.279 1.025 0.873", "H 1.945 2.588 -1.785", "H 0.458 2.357 -3.689", "H 2.363 0.884 -3.445", "H -0.138 -3.140 0.810", "H -0.961 -2.861 -1.467", "H -2.153 -1.815 0.393", "H 4.766 -0.892 0.028", "H 3.303 -2.295 1.347", "H 3.472 0.062 1.839", "H 0.237 -0.423 4.888", "H 1.198 -2.080 3.632", "H -1.083 -1.907 3.745", "H -3.580 0.085 0.112", "H -1.028 2.114 0.527", "H -2.997 1.488 -0.205", "H -2.804 0.253 -2.050", "H -1.372 0.210 -2.621", "H -1.540 3.226 -0.430", "H 0.184 0.549 1.763"], "intermediate 2": ["Si -3.582 -1.575 -0.156", "O -2.643 -0.388 -0.814", "Ge -1.173 0.490 -0.287", "Si -1.275 2.865 -0.480", "O 0.091 -0.171 -1.404", "Si 0.087 -1.441 -2.465", "Si 1.121 2.165 2.513", "O -0.827 -0.207 1.326", "O 2.598 0.767 -0.612", "O 3.179 -1.785 0.249", "O 0.676 -2.580 1.261", "H -2.771 -2.771 0.179", "H -4.258 -1.092 1.074", "H -4.601 -1.936 -1.169", "H 0.116 3.366 -0.485", "H -2.046 3.382 0.671", "H -1.955 3.176 -1.760", "H -0.528 -2.645 -1.859", "H -0.662 -1.086 -3.696", "H 1.500 -1.720 -2.811", "H 2.328 2.439 1.608", "H 0.713 3.623 2.695", "H 1.909 2.014 3.809", "H -0.251 0.467 1.824", "H 1.705 0.519 -0.938", "H 2.428 1.326 0.170", "H 3.032 -0.857 -0.061", "H 3.397 -2.282 -0.554", "H 0.145 -1.755 1.274", "H 1.547 -2.309 0.897"], "saddle 2": ["Si 1.316 2.910 -0.042", "O 0.550 1.508 0.371", "Ge 0.674 -0.228 -0.151", "Si 2.221 -0.587 -1.939", "O 1.241 -1.014 1.370", "Si 1.668 -0.441 2.854", "Si -1.206 -2.567 -2.911", "O -2.336 -0.993 1.936", "O -0.984 -0.772 -0.414", "O -2.770 1.345 -0.703", "O -1.771 1.761 2.044", "H 0.297 3.945 -0.342", "H 2.166 3.370 1.083", "H 2.167 2.687 -1.239", "H 2.269 -2.047 -2.183", "H 1.728 0.137 -3.132", "H 3.547 -0.077 -1.517", "H 2.269 -1.568 3.607", "H 0.488 0.066 3.598", "H 2.663 0.656 2.740", "H -0.681 -3.984 -2.809", "H -0.476 -2.095 -4.151", "H -2.582 -2.826 -3.489", "H -1.795 -1.526 2.538", "H -1.082 -1.479 -1.375", "H -1.849 -1.012 1.071", "H -2.648 1.709 0.194", "H -2.148 0.580 -0.699", "H -2.006 0.812 2.147", "H -0.930 1.730 1.546"], "the products' complex": ["Si 1.452 -0.583 -2.206", "O 0.391 -0.332 -0.970", "Ge 0.466 -0.710 0.830", "Si 2.709 -0.435 1.618", "O 0.112 -2.497 0.808", "Si -0.943 -3.446 -0.020", "Si 0.192 2.993 -0.973", "O -3.258 0.198 0.747", "O -0.809 0.138 1.620", "O -2.309 -0.240 -1.827", "O -0.034 2.196 3.083", "H 0.750 -0.287 -3.477", "H 2.633 0.307 -2.072", "H 1.928 -1.990 -2.219", "H 2.809 -1.011 2.980", "H 3.625 -1.146 0.693", "H 3.035 1.010 1.644", "H -0.768 -4.840 0.456", "H -0.679 -3.402 -1.481", "H -2.350 -3.029 0.214", "H 0.238 4.477 -1.012", "H -1.170 2.564 -0.585", "H 0.524 2.473 -2.322", "H -3.556 1.110 0.871", "H 1.185 2.509 0.014", "H -2.306 0.181 1.099", "H -2.756 -0.069 -0.965", "H -1.362 -0.258 -1.580", "H -0.319 1.418 2.511", "H 0.572 2.701 2.522"], "saddle 3": ["Si 0.749 3.079 0.848", "O 0.404 1.983 -0.339", "Ge 0.807 0.222 -0.511", "Si 2.056 -0.158 -2.508", "O 1.815 -0.092 0.949", "Si 1.594 -0.711 2.459", "Si -0.560 -3.560 0.604", "O -2.543 -0.094 -2.256", "O -0.738 -0.619 -0.298", "O -1.457 2.500 -2.433", "O -2.348 0.608 1.555", "H 2.194 3.421 0.846", "H -0.046 4.296 0.564", "H 0.388 2.550 2.187", "H 3.300 0.642 -2.432", "H 2.356 -1.607 -2.580", "H 1.218 0.268 -3.652", "H 2.539 -0.020 3.371", "H 1.885 -2.166 2.474", "H 0.207 -0.491 2.937", "H 0.752 -4.282 0.370", "H -1.522 -4.559 -0.010", "H -0.768 -3.860 2.074", "H -1.916 -0.340 -1.526", "H -0.658 -1.743 0.032", "H -3.420 -0.092 -1.843", "H -1.903 1.623 -2.424", "H -0.802 2.428 -1.711", "H -1.767 0.166 0.888", "H -1.814 0.609 2.364"]}, "notes_on_the_results": {"doubts": ["The highest point of the climb is held point 1, and no saddle, so the barrier is only a rough one."]}, "run_times": ["search by a learned potential (OrbMol-v2) plus a model of solvation (30 atoms): 1,031 s on 32 vCPUs (AMD EPYC).", "convergence of saddles, with the descents to their ends, by B3LYP-D4 in C-PCM water, in PySCF, 5 runs (30 atoms): 450 to 2,373 s each on 16 vCPUs (AMD EPYC, Intel Xeon).", "relaxation of the lowest candidates by B3LYP-D4 in C-PCM water, in PySCF, 4 runs (30 atoms): 473 to 705 s each on 16 vCPUs (AMD EPYC, Intel Xeon).", "vibrations by B3LYP-D4 in C-PCM water, in PySCF, 8 runs (30 atoms): 701 to 984 s each on 32 vCPUs (AMD EPYC, Intel Xeon).", "def2-TZVPD single points in PySCF, in four functionals in SMD water, and in ωB97M-V also in C-PCM and a vacuum, 9 runs (30 atoms): 607 to 918 s each on 8 vCPUs (AMD EPYC, Intel Xeon).", "search by a learned potential (OrbMol-v2) plus a model of solvation, 3 runs (11 to 19 atoms): 163 to 298 s each on 16 vCPUs (AMD EPYC).", "relaxation of the lowest candidates by B3LYP-D4 in C-PCM water, in PySCF, 2 runs (17 to 19 atoms): 236 to 335 s each on 8 vCPUs (AMD EPYC, Intel Xeon).", "vibrations by B3LYP-D4 in C-PCM water, in PySCF, 2 runs (17 to 19 atoms): 333 to 371 s each on 16 vCPUs (AMD EPYC).", "relaxation of the lowest candidates by B3LYP-D4 in C-PCM water, in PySCF, 3 runs (3 to 11 atoms): 15 to 108 s each on 4 vCPUs (AMD EPYC).", "vibrations by B3LYP-D4 in C-PCM water, in PySCF, 3 runs (3 to 11 atoms): 7 to 101 s each on 4 vCPUs (AMD EPYC).", "search by a learned potential (OrbMol-v2) plus a model of solvation, 2 runs (3 to 5 atoms): 10 to 16 s each on 4 vCPUs (AMD EPYC).", "def2-TZVPD single points in PySCF, in four functionals in SMD water, and in ωB97M-V also in C-PCM and a vacuum, 5 runs (3 to 19 atoms): 18 to 340 s each on 4 vCPUs (AMD EPYC)."]}